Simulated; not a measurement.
{"formula": "CoMnSc2O6", "space_group": "P2_1/c", "property": "band gap and magnetic moments under pressure", "method": {"name": "r²SCAN+U (U = 2.3 eV on Co and 1.7 eV on Mn), from cells of slightly less and more volume with the shape and atoms relaxed, at 0 K", "program": "dft", "known_error": "In our tests of r²SCAN on nine mostly stiff crystals without moments, the gap's dE/d ln V was on average 1.0 eV from the measured one and its dE/dP 7 meV per GPa, though a soft crystal's error per GPa can be many times that, and those tests say nothing of a magnet's slopes."}, "notes": ["The remaining notes are on the crystal's structure and ground state.", "In our tests on oxides, the gap in r²SCAN with a U missed measured ones by 0.5 eV on average, and was about as often too wide as too narrow.", "r²SCAN+U can choose the wrong magnetic order, or give one to a crystal that really has none."], "structure": {"cell": {"a": 5.009, "b": 5.35, "c": 8.937, "beta": 123.25}, "sites": [["Co", "2a", 0, 0, 0], ["Mn", "2d", 0.5, 0, 0.5], ["Sc", "4e", 0.2153, 0.0736, 0.7444], ["O", "4e", 0.1329, 0.1839, 0.436], ["O", "4e", 0.2432, 0.7052, 0.419], ["O", "4e", 0.4074, 0.0647, 0.2647]], "relaxed_in": "r²SCAN+U (U = 2.3 eV on Co and 1.7 eV on Mn)", "starting_structure": "a guess, made by putting other elements into a known structure and scaling its cell"}, "values": {"gap_slope_with_pressure_meV_per_GPa": 15.0, "gap_slope_with_log_volume_eV": -2.67, "least_direct_gap_slope_with_log_volume_eV": -3.49, "log_moment_slope_with_log_volume": 0.18, "hydrostatic_bulk_modulus_GPa": 178}, "ground_state": {"method": "r²SCAN+U", "program": "dft", "energy_above_hull_meV_per_atom": 33, "band_gap_eV": 1.82, "magnetic_order": "ferromagnetic"}, "notes_on_the_results": {"notes": ["With 2% less and more volume (steps of 0.02 in ln V), and the shape and atoms relaxed, in the same magnetic order, the pressure changes by +3.79 and −3.35 GPa, which is a bulk modulus of 178 GPa. Each 1% of volume changes a by 0.25%, b by 0.10% and c by 0.54%, and the angles too.", "The r²SCAN+U gap changes by +53 meV when squeezed and by −53 meV when stretched, so dE/d ln V is −2.67 eV and dE/dP is 15.0 meV per GPa.", "The least direct gap changes by +73 meV when squeezed and by −67 meV when stretched, so its dE/d ln V is −3.49 eV and its dE/dP is 19.5 meV per GPa.", "The integral of the spin density's size, which is 0.63 μB per atom, changes by −0.35% when squeezed and by +0.37% when stretched, so d ln m/d ln V is 0.18. The net moment doesn't change."]}, "run_times": {"this_property": ["r²SCAN+U relaxation in a fixed cell, 9 runs (20 atoms, 200 k-points, spin-polarised): from 32 s (1 step) to 81 s (4 steps) on 16 vCPUs, summing to 9.1 min.", "r²SCAN+U single point with band energies, 3 runs (20 atoms, 200 k-points, bands at 55 k-points, spin-polarised): 25 to 29 s each on 16 vCPUs (AMD EPYC), summing to 80 s.", "Together these used 2.8 vCPU-hours."]}}